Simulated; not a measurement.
{"material": "A free film of α-PbO₂-type (Pbcn) SnO2 with (100) faces, 4 layers of cations thick, at its crystal's own lattice, bare", "series": ["A free film of a compound in the phase α-PbO₂-type (Pbcn) with (100) faces, 4 layers of cations thick, at its crystal's own lattice, bare. What changes is the compound.", "A free film of α-PbO₂-type (Pbcn) SnO2 with (100) faces, at its crystal's own lattice, bare. What changes is the thickness."], "method": "Plane-wave PAW DFT in VASP 6.6.1, with static nuclei and a 600 eV cutoff, on a neutral periodic film of Sn8O16 with 14 Å of vacuum and a dipole correction. It was cut from the crystal's r²SCAN+rVV10 structure (indexed on a cell of 4.724, 5.730 and 5.230 Å at 90.0°, 90.0° and 90.0°), with a face of 5.230 × 5.730 Å at 90.0°. Energies are on a 2×3 k-mesh that is shifted off Γ. Levels are on a 4×4 one with Γ, which can miss a band's edge, and so are HSE06's energies, as differences from r²SCAN+rVV10's. One-shot HSE06 is HSE06's energy and levels on r²SCAN+rVV10's orbitals, without self-consistency. There is no vibrational energy, substrate or electrode. The learned potential PET-MAD, with an electrostatic term of ours, relaxed 188 arrangements of a face on 1 cut between the layers of cations, with the inside held, and then 10 whole films. With its steps, r²SCAN+rVV10 relaxed 1 structure. No larger cell was searched, and no other phase unless the film fell into it. Every atom was free, with no symmetry. The other functionals' values are single points on that structure and on its crystal's. By our own marks, a film keeps its phase if at most a twentieth of its middle layers' bonds break, as few are new, and as vectors they lie within 0.35 Å of the crystal's on average. A bond that moves by over 1.2 Å counts as broken.", "known_errors": ["r²SCAN+rVV10's bare surface energies, as means over Wulff shapes, against 17 measured on oxides, nearly all by calorimetry on powders: 28% off on average (our mark is 25%), and 7 are too large in size; the changes between them are 79% off (mark 50%), and 37 of 49 go the right way. This missed our marks. The measurements disagree too: monoclinic ZrO2 has 3.45 J/m² by its heat of solution (Radha et al., 2009), and 1.93 by that of adsorbing water (Drazin and Castro, 2015).", "r²SCAN+rVV10's shifts of the outer atoms, against 18 from diffraction on TiO2, Al2O3, MgO and ZnO: 64% off on average (our mark is 40%), and 12 are too large in size; 16 of 18 have the right sign. This missed our marks.", "The crystals' ionisation energies in HSE06, one-shot or self-consistent, against 9 from photoemission on oxides and GaN: 7% off on average (our mark is 10%), and 3 are too large in size; the changes between them are 71% off (mark 50%), and 24 of 27 go the right way. This missed our marks.", "A search with twice the effort, from another seed, found a lower form, by over 0.02 J/m², in 0 of 40 bare films that keep their phase. The largest gain was 0.00 J/m², or 0% of their mean surface energy.", "The records give the forms so found, but a film with no such start may have missed as much.", "In PBEsol, Quantum ESPRESSO's energies for each area differ from VASP's by 1.1% on average, in 82 of our bare films.", "On average over the 16 of our bare SnO2 films that had both, one-shot HSE06 differs from self-consistent HSE06 by 1.1% in the energy for each area, +0.05 eV (+0.6%) in the ionisation energy and +0.01 eV (+0.5%) in the gap."], "thickness_at_the_crystal's_density_nm": 0.94, "r²SCAN+rVV10_phase": "Of the 36 bonds that its middle has as cut, it has broken 0, and it has made 0 new. As vectors they lie 0.12 Å from the crystal's. The coordination there is 6.0. So it keeps its phase.", "energies": {"about": "The film's energy over that of its crystal, for the area of its two faces, so it's their mean.", "surface_energy_J_per_m2": {"r²SCAN+rVV10": 2.145, "r²SCAN": 1.918, "PBEsol": 1.72, "LDA": 1.942, "one-shot HSE06": 1.797, "spread_as_percent_of_the_main_value": 20}, "the_compound's_usual_phase": "rutile (P4₂/mnm)", "the_film's_energy_over_that_phase's_crystal_meV_per_cation": {"r²SCAN+rVV10": 1044.2, "r²SCAN": 947.2, "PBEsol": 846.7, "LDA": 944.7, "one-shot HSE06": 900.0}, "its_own_crystal's_part_of_that_meV_per_cation": {"r²SCAN+rVV10": 41.3, "r²SCAN": 50.4, "PBEsol": 42.4, "LDA": 36.8, "one-shot HSE06": 59.5}}, "r²SCAN+rVV10_stress": {"about": "The film's stress beyond its crystal's, as the mean of its two faces. It's positive where a face would shrink, and x is along the cell's first axis.", "surface_stress_N_per_m": {"xx": -2.62, "yy": -1.14, "xy": 0.0}}, "levels_eV": {"the_top's_vacuum_over_the_bottom's": {"r²SCAN+rVV10": 0.0, "r²SCAN": 0.0, "PBEsol": 0.0, "LDA": 0.0}, "about_the_edges": "Against the vacuum beside each face. The film's own edges are its last filled and first empty levels, wherever in the film they lie. The crystal's edges are those of the bulk, placed by the mean potential at the middle layers' cations, so they leave out surface states and confinement.", "the_film's_own_edges": {"r²SCAN+rVV10": {"top": {"ionisation_energy": 8.29, "electron_affinity": 6.54}, "bottom": {"ionisation_energy": 8.29, "electron_affinity": 6.54}, "gap": 1.75}, "one-shot HSE06": {"top": {"ionisation_energy": 9.13, "electron_affinity": 6.35}, "bottom": {"ionisation_energy": 9.13, "electron_affinity": 6.35}, "gap": 2.78}}, "the_crystal's_edges": {"r²SCAN+rVV10": {"top": {"ionisation_energy": 8.95, "electron_affinity": 6.85}, "bottom": {"ionisation_energy": 8.95, "electron_affinity": 6.85}, "gap": 2.1}, "one-shot HSE06": {"top": {"ionisation_energy": 9.8, "electron_affinity": 6.63}, "bottom": {"ionisation_energy": 9.8, "electron_affinity": 6.63}, "gap": 3.17}}}, "r²SCAN+rVV10_structure": {"about": "Coordinations are Hoppe's effective ones, with their weighted bond lengths. An anion's charge is Bader's, with its hydrogens'. A face's anions are those down to 1.2 Å under its outer layer of cations.", "space_group_within_0.05_A": "Pca2_1", "its_cut_leaves_two_like_faces": true, "the_crystal": {"coordination": 6.0, "bond_A": 2.063, "bader_charge_e": 2.59, "anions": ["8 O on 3 cations at 2.07 Å, -1.30 e"]}, "layers_of_cations_from_the_top": {"coordination": [4.9, 6.0, 6.0, 4.9], "bond_A": [2.022, 2.06, 2.06, 2.022], "bader_charge_e": [2.44, 2.59, 2.59, 2.44]}, "spacings_between_them_A": [2.342, 2.349, 2.342], "their_changes_from_the_crystal's_percent": [-0.9, -0.6, -0.9], "each_face's_anions_and_any_foreign_ones_inside": {"top": ["2 O on 2 cations at 1.98 Å, -1.15 e", "2 O on 3 cations at 2.04 Å, -1.29 e"], "bottom": ["2 O on 2 cations at 1.98 Å, -1.15 e", "2 O on 3 cations at 2.04 Å, -1.29 e"]}, "cell_A": [[5.23, 0.0, 0.0], [0.0, 5.73, 0.0], [0.0, 0.0, 23.2]], "fractional_positions": {"O": "0.5699 0.3998 0.6987; 0.0699 0.6045 0.6987; 0.9305 0.3793 0.6026; 0.4306 0.6248 0.6025; 0.4131 0.1128 0.5997; 0.9130 0.8912 0.5997; 0.0695 0.1091 0.5030; 0.5695 0.8951 0.5030; 0.0695 0.6091 0.4970; 0.5695 0.3950 0.4970; 0.4130 0.6129 0.4003; 0.9130 0.3912 0.4003; 0.9305 0.8793 0.3974; 0.4305 0.1249 0.3974; 0.5699 0.8996 0.3013; 0.0698 0.1043 0.3013", "Sn": "0.2612 0.3703 0.6516; 0.7612 0.6339 0.6516; 0.7407 0.1587 0.5506; 0.2407 0.8454 0.5506; 0.7407 0.6587 0.4494; 0.2407 0.3454 0.4494; 0.7611 0.1338 0.3484; 0.2611 0.8702 0.3484"}}, "run_times": ["a crystal's r²SCAN+rVV10 relaxation in VASP, with steps from PET-MAD, 2 runs (6 to 12 atoms): 398 to 861 s each on 16 vCPUs (AMD EPYC).", "a search of the faces with the learned potential PET-MAD, 2 runs (24 atoms): 105 to 128 s each on 16 vCPUs (AMD EPYC).", "a film's r²SCAN+rVV10 relaxation in VASP, with steps from PET-MAD (24 atoms): 829 s on 16 vCPUs (Intel Xeon).", "a film's single points in VASP, in r²SCAN+rVV10, r²SCAN, PBEsol and the LDA, with Bader's charges by critic2 (24 atoms): 529 s on 16 vCPUs (Intel Xeon).", "a film's one-shot HSE06 single point in VASP, after one in r²SCAN+rVV10 (24 atoms): 1,062 s on 16 vCPUs (Intel Xeon).", "a crystal's single points in VASP, in r²SCAN+rVV10, r²SCAN, PBEsol and the LDA, with Bader's charges by critic2, 3 runs (6 to 12 atoms): 265 to 864 s each on 16 vCPUs (Intel Xeon).", "a crystal's one-shot HSE06 single point in VASP, after one in r²SCAN+rVV10, 3 runs (6 to 12 atoms): 343 to 793 s each on 16 vCPUs (AMD EPYC)."]}